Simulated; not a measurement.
{"material": "A free film of monoclinic (P2₁/c) ZrO2 with (010) faces, 6 layers of cations thick, at its crystal's own lattice, with 1 × (H2O taken up) on each face of the cell", "series": ["A free film of ZrO2 with faces that come from the fluorite cube's {100}, 6 layers of cations thick, at its crystal's own lattice, with 1 × (H2O taken up) on each face of the cell. What changes is the phase and its face.", "A free film of monoclinic (P2₁/c) ZrO2 with (010) faces, 6 layers of cations thick, at its crystal's own lattice, with both faces ended alike. What changes is the ending.", "A free film of a compound in the phase monoclinic (P2₁/c) with (010) faces, 6 layers of cations thick, at its crystal's own lattice, with 1 × (H2O taken up) on each face of the cell. What changes is the compound.", "A free film of monoclinic (P2₁/c) ZrO2 with (010) faces, 6 layers of cations thick, at its crystal's own lattice, with n × (H2O taken up) on each face of the cell. What changes is the number n."], "method": "Plane-wave PAW DFT in VASP 6.6.1, with static nuclei and a 600 eV cutoff, on a neutral periodic film of Zr12O26H4 with 14 Å of vacuum and a dipole correction. It was cut from the crystal's r²SCAN+rVV10 structure (indexed on a cell of 5.130, 5.234 and 5.291 Å at 90.0°, 99.1° and 90.0°), with a face of 5.130 × 5.291 Å at 80.9°. Energies are on a 2×2 k-mesh that is shifted off Γ. Levels are on a 2×2 one with Γ, which can miss a band's edge, and so are HSE06's energies, as differences from r²SCAN+rVV10's. One-shot HSE06 is HSE06's energy and levels on r²SCAN+rVV10's orbitals, without self-consistency. There is no vibrational energy, substrate or electrode. The learned potential PET-MAD, with an electrostatic term of ours, relaxed 453 arrangements of a face on 1 cut of the crystal, with the inside held, and then 48 whole films. It also relaxed 1 start made from the forms that like films take at another thickness or strain, in a smaller cell or in a like compound. With steps from PET-MAD, r²SCAN+rVV10 relaxed 3 structures, and this is the lowest that keeps the phase. The others ended +0.01 and +0.11 eV from it. No larger cell was searched, and no other phase unless this film or a like one fell into it. Every atom was free, with no symmetry. The other functionals' values are single points on that structure and on its crystal's. By our own marks, a film keeps its phase if at most a twentieth of its middle layers' bonds break, as few are new, and as vectors they lie within 0.42 Å of the crystal's on average. A bond that moves by over 1.2 Å counts as broken.", "known_errors": ["r²SCAN+rVV10's adsorption energies of water, with no vibrations, against 10 heats measured on oxides' powders: 39% off on average (our mark is 25%), and 10 are too large in size; the changes between them are 59% off (mark 50%), and 26 of 33 go the right way. This missed our marks.", "r²SCAN+rVV10's adsorption energies of water and ammonia, with no vibrations, against 6 from thermal desorption off single faces of TiO2 and MgO: 24% off on average (our mark is 25%), and 5 are too large in size; the changes between them are 40% off (mark 50%), and 6 of 6 go the right way. This met our marks.", "r²SCAN+rVV10's surface energies with water, against 7 measured on powders: 62% off on average (our mark is 25%), and 0 are too large in size; the changes between them are 92% off (mark 50%), and 13 of 17 go the right way. This missed our marks.", "The crystals' ionisation energies in HSE06, one-shot or self-consistent, against 9 from photoemission on oxides and GaN: 7% off on average (our mark is 10%), and 3 are too large in size; the changes between them are 71% off (mark 50%), and 24 of 27 go the right way. This missed our marks.", "A search with twice the effort, from another seed, found a lower form, by over 0.02 J/m², in 3 of 34 films with an ending or moved ions that keep their phase. The largest gain was 0.09 J/m², or 8% of their mean surface energy.", "The records give the forms so found, but a film with no such start may have missed as much.", "With hydrogen on the faces, the levels depend on which of several nearly tied arrangements is lowest. In 33 of our first 94 watered films with several forms, those within 0.1 eV of each other differed by over 0.5 eV in the vacuum's step, and by up to 1.9 eV, or 30% of an ionisation energy.", "In PBEsol, Quantum ESPRESSO's energies for each area differ from VASP's by 1.1% on average, in 82 of our bare films.", "On average over the 319 of our bare ZrO2 films that had both, one-shot HSE06 differs from self-consistent HSE06 by 0.2% in the energy for each area, +0.05 eV (+0.6%) in the ionisation energy and +0.12 eV (+2.4%) in the gap."], "thickness_at_the_crystal's_density_nm": 1.57, "r²SCAN+rVV10_phase": "Of the 42 bonds that its middle has as cut, it has broken 0, and it has made 0 new. As vectors they lie 0.03 Å from the crystal's. The coordination there is 6.7. So it keeps its phase.", "energies": {"about": "The film's energy over that of its crystal and the gases, for the area of its two faces, so it's their mean. The cell takes up 2 H2O, as free molecules at 0 K.", "surface_energy_J_per_m2": {"r²SCAN+rVV10": 0.756, "r²SCAN": 0.622, "PBEsol": 0.576, "LDA": 0.556, "one-shot HSE06": 0.622, "HSE06": 0.618, "spread_as_percent_of_the_main_value": 26}, "the_compound's_usual_phase": "monoclinic (P2₁/c)", "the_film's_energy_over_that_phase's_crystal_and_the_gases_meV_per_cation": {"r²SCAN+rVV10": 210.8, "r²SCAN": 173.4, "PBEsol": 160.5, "LDA": 154.9, "one-shot HSE06": 173.3, "HSE06": 172.3}, "coverage": "3.73 × (H2O taken up) per nm²", "energy_of_the_change_from_the_bare_film_eV": {"for": "each (H2O taken up)", "r²SCAN+rVV10": -1.415, "r²SCAN": -1.281, "PBEsol": -1.263, "LDA": -1.714, "one-shot HSE06": -1.127, "HSE06": -1.135, "methods_agree_on_the_sign": "yes"}}, "r²SCAN+rVV10_stress": {"about": "The film's stress beyond its crystal's, as the mean of its two faces. It's positive where a face would shrink, and x is along the cell's first axis.", "surface_stress_N_per_m": {"xx": 0.27, "yy": 1.44, "xy": -1.26}}, "levels_eV": {"the_top's_vacuum_over_the_bottom's": {"r²SCAN+rVV10": 0.27, "r²SCAN": 0.27, "PBEsol": 0.26, "LDA": 0.26, "HSE06": 0.28}, "about_the_edges": "Against the vacuum beside each face. The film's own edges are its last filled and first empty levels, wherever in the film they lie. The crystal's edges are those of the bulk, placed by the mean potential at the middle layers' cations, so they leave out surface states and confinement.", "the_film's_own_edges": {"r²SCAN+rVV10": {"top": {"ionisation_energy": 7.14, "electron_affinity": 2.79}, "bottom": {"ionisation_energy": 6.87, "electron_affinity": 2.53}, "gap": 4.34}, "one-shot HSE06": {"top": {"ionisation_energy": 7.89, "electron_affinity": 2.35}, "bottom": {"ionisation_energy": 7.62, "electron_affinity": 2.09}, "gap": 5.54}, "HSE06": {"top": {"ionisation_energy": 7.88, "electron_affinity": 2.44}, "bottom": {"ionisation_energy": 7.6, "electron_affinity": 2.17}, "gap": 5.44}}, "the_crystal's_edges": {"r²SCAN+rVV10": {"top": {"ionisation_energy": 7.1, "electron_affinity": 2.96}, "bottom": {"ionisation_energy": 6.84, "electron_affinity": 2.69}, "gap": 4.14}, "one-shot HSE06": {"top": {"ionisation_energy": 7.83, "electron_affinity": 2.52}, "bottom": {"ionisation_energy": 7.56, "electron_affinity": 2.25}, "gap": 5.31}, "HSE06": {"top": {"ionisation_energy": 7.83, "electron_affinity": 2.61}, "bottom": {"ionisation_energy": 7.56, "electron_affinity": 2.34}, "gap": 5.22}}, "change_in_the_crystal's_ionisation_energy_from_the_bare_film_as_the_faces'_mean": {"r²SCAN+rVV10": -1.11, "one-shot HSE06": -1.11, "HSE06": -1.13, "methods_agree_on_the_sign": "yes"}}, "r²SCAN+rVV10_structure": {"about": "Coordinations are Hoppe's effective ones, with their weighted bond lengths. An anion's charge is Bader's, with its hydrogens'. A face's anions are those down to 1.2 Å under its outer layer of cations.", "space_group_within_0.05_A": "P1", "its_cut_leaves_two_like_faces": true, "the_crystal": {"coordination": 6.7, "bond_A": 2.143, "bader_charge_e": 2.67, "anions": ["4 O on 3 cations at 2.10 Å, -1.31 e", "4 O on 4 cations at 2.21 Å, -1.36 e"]}, "layers_of_cations_from_the_top": {"coordination": [6.1, 6.6, 6.7, 6.7, 6.7, 6.2], "bond_A": [2.125, 2.141, 2.144, 2.144, 2.14, 2.132], "bader_charge_e": [2.65, 2.67, 2.67, 2.67, 2.67, 2.66]}, "spacings_between_them_A": [2.613, 2.625, 2.612, 2.623, 2.617], "their_changes_from_the_crystal's_percent": [-0.2, 0.3, -0.2, 0.3, 0.0], "each_face's_anions_and_any_foreign_ones_inside": {"top": ["1 O on 2 cations at 2.01 Å, -1.25 e", "1 O on 3 cations at 2.16 Å, -1.33 e", "2 OH on 2 cations at 2.16 Å, -0.68 e"], "bottom": ["1 O on 2 cations at 2.04 Å, -1.27 e", "1 O on 3 cations at 2.14 Å, -1.32 e", "2 OH on 2 cations at 2.17 Å, -0.69 e"]}, "cell_A": [[5.13, 0.0, 0.0], [0.84, 5.224, 0.0], [0.0, 0.0, 31.0]], "fractional_positions": {"H": "0.6758 0.8470 0.7734; 0.1642 0.2528 0.7617; 0.1644 0.7779 0.2568; 0.5125 0.5462 0.2266", "O": "0.5528 0.9736 0.7586; 0.4566 0.4828 0.7511; 0.0510 0.1442 0.7484; 0.9176 0.8184 0.6948; 0.4487 0.0280 0.6742; 0.4524 0.5296 0.6712; 0.9318 0.3301 0.6604; 0.0791 0.6633 0.6055; 0.5559 0.9820 0.5923; 0.5586 0.4823 0.5873; 0.0788 0.1633 0.5740; 0.9309 0.8329 0.5215; 0.4523 0.5196 0.5061; 0.4524 0.0196 0.5047; 0.9307 0.3331 0.4893; 0.0783 0.6635 0.4367; 0.5581 0.9826 0.4234; 0.5554 0.4826 0.4186; 0.0791 0.1635 0.4053; 0.9311 0.8317 0.3505; 0.4535 0.0306 0.3392; 0.4471 0.5256 0.3367; 0.9174 0.3229 0.3167; 0.0478 0.6507 0.2624; 0.4267 0.9651 0.2604; 0.5657 0.4572 0.2530", "Zr": "0.2880 0.7938 0.7202; 0.6965 0.2307 0.7128; 0.7358 0.7113 0.6395; 0.2774 0.2926 0.6249; 0.2848 0.7903 0.5544; 0.7289 0.2101 0.5406; 0.7287 0.7103 0.4702; 0.2844 0.2905 0.4563; 0.2765 0.7931 0.3858; 0.7341 0.2118 0.3715; 0.6951 0.7275 0.2985; 0.2830 0.2924 0.2899"}}, "run_times": ["a crystal's r²SCAN+rVV10 relaxation in VASP, with steps from PET-MAD (12 atoms): 274 s on 16 vCPUs (AMD EPYC).", "a search of the faces with the learned potential PET-MAD, 5 runs (36 to 42 atoms): 97 to 264 s each on 16 vCPUs (AMD EPYC, Intel Xeon).", "a film's r²SCAN+rVV10 relaxation in VASP, with steps from PET-MAD, 4 runs (36 to 42 atoms): 376 to 624 s each on 16 vCPUs (AMD EPYC).", "relaxations with the learned potential PET-MAD, 4 runs (36 to 42 atoms): 21 to 37 s each on 8 vCPUs (AMD EPYC, Intel Xeon).", "a film's single points in VASP, in r²SCAN+rVV10, r²SCAN, PBEsol and the LDA, with Bader's charges by critic2, 2 runs (36 to 42 atoms): 552 to 937 s each on 16 vCPUs (AMD EPYC).", "a film's one-shot HSE06 single point in VASP, after one in r²SCAN+rVV10, 2 runs (36 to 42 atoms): 327 to 457 s each on 16 vCPUs (AMD EPYC).", "a film's HSE06 single point in VASP, after one in r²SCAN+rVV10, 2 runs (36 to 42 atoms): 2,090 to 2,336 s each on 32 vCPUs (AMD EPYC, Intel Xeon).", "a crystal's single points in VASP, in r²SCAN+rVV10, r²SCAN, PBEsol and the LDA, with Bader's charges by critic2 (12 atoms): 173 s on 8 vCPUs (AMD EPYC).", "a crystal's one-shot HSE06 single point in VASP, after one in r²SCAN+rVV10, 2 runs (12 atoms): 112 to 197 s each on 8 vCPUs (AMD EPYC).", "a crystal's HSE06 single point in VASP, after one in r²SCAN+rVV10 (12 atoms): 1,066 s on 16 vCPUs (AMD EPYC).", "a crystal's single points in VASP, in r²SCAN+rVV10, r²SCAN, PBEsol and the LDA, with Bader's charges by critic2 (12 atoms): 179 s on 16 vCPUs (AMD EPYC).", "a crystal's HSE06 single point in VASP, after one in r²SCAN+rVV10 (12 atoms): 1,148 s on 32 vCPUs (AMD EPYC).", "a molecule's r²SCAN+rVV10 relaxation in VASP, and its single points in the other functionals (3 atoms): 457 s on 16 vCPUs (AMD EPYC)."]}